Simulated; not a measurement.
{"formula": "CaMoN3", "space_group": "C2/m", "property": "Seebeck coefficient against doping and temperature", "of": {"carriers": "holes"}, "method": {"name": "Boltzmann equation at a constant relaxation time, on r²SCAN's bands with spin–orbit coupling", "program": "The DFT code and BoltzTraP2 26.3.1", "known_error": "In our only tests with gaps over 1 eV in r²SCAN, on three oxides and TiCoSb, whose gaps reach 2.2 eV, it fell short of all 14 measured coefficients, typically by a third."}, "notes": ["BoltzTraP2 interpolated the bands from 373 k-points that symmetry leaves distinct, and misses further points near the edges by about 1 meV.", "Each mass is that of one parabolic band with as many holes and the same conductivity or Seebeck coefficient. Those are of the holes alone, and count the undoped crystal's own among them.", "While one sign of carrier conducts, the coefficient depends on how the relaxation time changes with energy, and not on its length. The second set of values has scattering in proportion to the density of states, which in doped crystals missed measurements by more, nearly always falling short, and sometimes had the wrong sign.", "Doping only moves the Fermi level in the static crystal's bands, which is crude at 10²¹ per cm³. Phonon drag and polarons are left out, and whether the crystal can be so doped or so heated isn't calculated.", "The remaining notes are on the crystal's structure and ground state.", "The gap in r²SCAN is typically 20 to 30% too narrow, by our tests."], "caution": "Some of these results are doubtful; see the notes after them.", "values": {"net_doping_per_cm3": [1e+18, 1e+19, 1e+20, 1e+21], "seebeck_coefficient_microvolt_per_K": {"300 K": [779, 581, 382, 183], "600 K": [811, 614, 415, 212], "900 K": [282, 598, 429, 227]}, "seebeck_coefficient_with_scattering_by_density_of_states_microvolt_per_K": {"300 K": [780, 581, 385, 199], "600 K": [835, 638, 439, 239], "900 K": [266, 619, 454, 253]}, "seebeck_coefficient_by_axis_microvolt_per_K": {"best conducting": {"300 K": [767, 568, 370, 170], "600 K": [794, 596, 397, 194], "900 K": [296, 580, 408, 205]}, "second": {"300 K": [818, 620, 421, 219], "600 K": [845, 648, 449, 246], "900 K": [310, 628, 459, 257]}, "third": {"300 K": [755, 556, 358, 164], "600 K": [800, 605, 406, 207], "900 K": [-85, 562, 441, 244]}}, "conductivity_over_relaxation_time_1e18_per_ohm_m_s": {"300 K": [0.011, 0.11, 1.1, 10], "600 K": [0.009, 0.09, 0.9, 8.7], "900 K": [0.024, 0.082, 0.78, 7.5]}, "conductivity_over_relaxation_time_by_axis_1e18_per_ohm_m_s": {"best conducting": {"300 K": [0.023, 0.23, 2.3, 21], "600 K": [0.017, 0.17, 1.7, 16], "900 K": [0.04, 0.14, 1.4, 13]}, "second": {"300 K": [0.0079, 0.079, 0.8, 8.5], "600 K": [0.009, 0.09, 0.9, 9.2], "900 K": [0.027, 0.095, 0.91, 9.2]}, "third": {"300 K": [0.0012, 0.012, 0.12, 1.0], "600 K": [0.00089, 0.0089, 0.088, 0.83], "900 K": [0.0036, 0.0083, 0.077, 0.74]}}, "undoped_seebeck_coefficient_microvolt_per_K": {"600 K": 104, "900 K": 71}, "undoped_seebeck_coefficient_with_scattering_by_density_of_states_microvolt_per_K": {"600 K": 6, "900 K": 44}, "undoped_seebeck_coefficient_by_axis_microvolt_per_K": {"best conducting": {"600 K": 221, "900 K": 93}, "second": {"600 K": 33, "900 K": 96}, "third": {"600 K": -517, "900 K": -292}}, "undoped_conductivity_over_relaxation_time_1e18_per_ohm_m_s": {"600 K": 0.00036, "900 K": 0.022}, "undoped_conductivity_over_relaxation_time_by_axis_1e18_per_ohm_m_s": {"best conducting": {"600 K": 0.00062, "900 K": 0.036}, "second": {"600 K": 0.00039, "900 K": 0.025}, "third": {"600 K": 7.3e-05, "900 K": 0.0039}}, "undoped_carriers_of_each_sign_per_cm3": {"600 K": 2.2e+16, "900 K": 1.5e+18}, "fermi_level_below_the_valence_band_top_eV": {"300 K": [-0.18, -0.12, -0.06, 0.01], "600 K": [-0.4, -0.28, -0.16, -0.03], "900 K": [-0.57, -0.45, -0.27, -0.08]}, "conductivity_mass_in_electron_masses": {"300 K": [2.7, 2.7, 2.7, 2.8], "600 K": [3.1, 3.1, 3.1, 3.2], "900 K": [3.6, 3.6, 3.6, 3.7]}, "seebeck_mass_in_electron_masses": {"300 K": [9.1, 9.1, 9.1, 8.3], "600 K": [5.9, 5.9, 5.8, 5.3], "900 K": [4.4, 4.4, 4.4, 4.0]}, "highest_power_factor_over_relaxation_time_1e10_W_per_m_K2_s": {"300 K": 34, "600 K": 39, "900 K": 39}, "doping_at_that_power_factor_per_cm3": {"300 K": 1e+21, "600 K": 1e+21, "900 K": 1e+21}, "seebeck_coefficient_at_that_power_factor_microvolt_per_K": {"300 K": 183, "600 K": 212, "900 K": 227}, "gap_of_these_bands_eV": 1.17}, "structure": {"cell": {"a": 12.263, "b": 3.693, "c": 6.378, "beta": 104.81}, "sites": [["Ca", "4i", 0.1234, 0, 0.3312], ["Mo", "4i", 0.3492, 0, 0.1418], ["N", "4i", 0.1783, 0, 0.9859], ["N", "4i", 0.3437, 0, 0.415], ["N", "4i", 0.4973, 0, 0.8916]], "relaxed_in": "r²SCAN", "starting_structure": "a calculated one from the Materials Project"}, "ground_state": {"method": "r²SCAN", "program": "dft", "energy_above_hull_meV_per_atom": 115, "magnetic_order": "none"}, "notes_on_the_results": {"notes": ["The undoped crystal's own electrons and holes change the coefficient by 10 μV/K or more up to 10¹⁹ per cm³ at 900 K, and the second set's often at heavier doping and lower temperature too. Those values hang on the gap, and on giving electrons and holes the same relaxation time. r²SCAN usually makes a gap too narrow. HSE06 gives these bands a gap of 1.73 eV.", "The bands have a gap of 1.17 eV, against a gap of 1.17 eV without spin–orbit coupling.", "Within 0.3 eV of their top, the valence bands have maxima at the zone-boundary point k = (0.5, 0.5, 0) (2 valleys). Here k is in the reciprocal axes of the conventional cell. Valleys with a barrier of under 15 meV between them count as one.", "The undoped values hang on the gap, and the coefficient above all on the assumption that electrons and holes have the same relaxation time. At 600 K they hold only for a perfect crystal, since a real one's defects can outnumber so few carriers. At 600 K the coefficient can be tens of μV/K off, since the sums count no state over 18 kT from the Fermi level. At 300 K the gap is too wide for the sums to give them.", "The values without an axis are for grains of all orientations side by side. In so low a symmetry the axes are the conductivity's principal ones, which are found anew at each doping and temperature. It can conduct under 5% as well along the third as it does at best, so the coefficient there is of little use, and a few carriers of the other sign can set it.", "The highest power factor is sought among the dopings of 10¹⁷ to 10²¹ per cm³ that give the coefficient the carriers' own sign, and leave the Fermi level within 0.5 eV of the gap. At 300, 600 and 900 K it is still rising at one of those limits.", "The remaining notes are on the crystal's structure and ground state.", "Learned potentials relaxed some other structures of this formula and put them higher, and DFT didn't calculate them, so one may still be lower."]}, "run_times": {"this_property": ["r²SCAN+SOC single point with band energies, 3 runs (10 atoms, 72 k-points): from 12 s (bands at 33 k-points) to 48 s (bands at 294 k-points) on 16 vCPUs (Intel Xeon), summing to 78 s.", "BoltzTraP2, band interpolation and Boltzmann transport (10 atoms, 7 bands, 373 irreducible k-points): 7 s on 4 vCPUs (AMD EPYC).", "BoltzTraP2, band interpolation and search for valleys (10 atoms, 7 bands, 373 irreducible k-points): 5 s on 4 vCPUs (AMD EPYC).", "Together these used 22 vCPU-minutes."]}}